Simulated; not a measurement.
{"material": "Fe(110) on ZrSiO₄(100) (zircon structure)", "family": "metal films on oxides and halides", "design": {"metal": "Fe(110)", "substrate": "ZrSiO4(100)"}, "interface": "Fe(110) on ZrSiO₄(100) (zircon structure)", "metal_structure": "bcc", "model": "A clean film on a clean face, at 0 K. It is strained to a common cell with at least six of its atoms to a layer, and never to a smaller one or a multiple of that, even where the two lattices match, so it usually meets the face at many different sites. The work of adhesion is the work to part them, or twice the metal's surface energy if that is less. The contact angle follows from it by the Young–Dupré equation.", "method": "r²SCAN+rVV10 with PAW at 450 eV, in the DFT code. The learned potential PET-MAD searched for the face's reconstruction and the film's placing, and DFT relaxed the lowest that it found, with the ceramic's lower half held and the film's outer layers rigid. There is no dipole correction. Each material's crystal and surface energy, and an insulator's band edges, were calculated once beforehand, and aren't among this design's timed runs.", "check_against_measurements": {"summary": "The work of adhesion was compared with published wetting, mostly read at second hand (Harding 1970, Ogino 1973, Li 1992, Gladkikh 2015, and others). Nearly all is of liquid drops, whose works were divided by 0.78, the median ratio of the liquids' measured tensions to the calculated surface energies. On 46 pairs, changes were 0.73 J/m² off, against 0.84 for predicting none, but changes of substrate alone were no better than predicting none, and Fe, Co and Ni on silica came out about 1 J/m² too low. So the least change is supported only for a change of metal. A single contact angle, fitted to all pairs, does better, at 0.60. Pairs that reacted in the laboratory were left out, though some are allowed here, such as Ti on MgO. The angle was not scored, and the height and the barrier are unchecked. Three pairs that were found later, on Y₂O₃ and BaTiO₃, were missed by 0.4 to 0.6 J/m², and leave those figures nearly as they are. Only 16 of the listed crystals were compared, so the rest are unchecked, as are films of Sb, Bi and compounds.", "properties": {"work of adhesion": {"bar": "missed, with an error in a change of 0.73 J/m² where at most 0.45 was allowed, and 73% of signs right where 80% were needed", "least_change_taken_as_resolved": "0.8 J/m²"}}, "failed": {"a work of adhesion's change between two substrates": "an error in a change of 0.68 J/m², against a bar of 0.45 and 0.60 for predicting no change"}}, "warnings": ["PET-MAD has no spin and distorts iron films, so this placing is little better than random. A defect left in the film can lower the work by about 0.25 J/m².", "The pair was screened for reactions by a potential with no spin, which can miss this metal's."], "work_of_adhesion_J_per_m2": 1.28, "work_to_part_J_per_m2": 1.28, "work_to_part_before_sides_relax_J_per_m2": 1.77, "work_to_part_by_PET_MAD_J_per_m2": 1.56, "given_back_as_sides_relax_J_per_m2": {"film": 0.04, "ceramic": 0.45}, "contact_angle_degrees": 123, "metal_surface_energy_J_per_m2": 2.84, "ceramic_surface_energy_mean_of_both_faces_J_per_m2": 1.28, "first_layer_above_highest_ceramic_atom_angstrom": 1.77, "first_layer_to_nearest_ceramic_atom": {"Fe–O": {"least_angstrom": 1.9, "mean_angstrom": 2.61, "film_atoms": 14, "film_atoms_near_the_least": 6, "near_means_within_angstrom": 0.35}, "Fe–Zr": {"least_angstrom": 3.06, "mean_angstrom": 3.54, "film_atoms": 14, "film_atoms_near_the_least": 6, "near_means_within_angstrom": 0.35}, "Fe–Si": {"least_angstrom": 3.08, "mean_angstrom": 3.57, "film_atoms": 14, "film_atoms_near_the_least": 7, "near_means_within_angstrom": 0.35}}, "in_the_top_angstrom_of_a_cell_of_the_bare_face": "2 O", "area_angstrom2": 79.1, "film_principal_strains": [0.0374, -0.0554], "angle_as_laid_between_film_shortest_in_plane_bond_and_face_shortest_repeat_degrees": 23.8, "k_mesh": [4, 2, 1], "electron_barrier_with_HSE06_edges_eV": 1.93, "ceramic_HSE06_gap_on_its_mesh_eV": 6.51, "barrier_range_over_the_middle_atoms_eV": 0.34, "barrier_definition": "The bulk's HSE06 conduction edge, lined up on the electrostatic potential at the slab's middle atoms, less the slab's r²SCAN+rVV10 Fermi level. The range is the span of those atoms' line-ups. That span is between single sites of a thin, relaxed slab, and isn't the mean's error. In 173 test designs the innermost atoms alone moved the mean by at most about 0.25 eV.", "bulk_HSE06_and_r2SCAN_edges_seconds_on_16_CPUs": 24, "structure_relaxed_by_PET_MAD": {"cell_angstrom": [[5.982, 0.0, 0.0], [0.0, 13.215, 0.0], [0.0, 0.0, 27.416]], "elements": ["O", "O", "O", "O", "Zr", "Zr", "Si", "Si", "O", "O", "O", "O", "Zr", "Zr", "Si", "Si", "O", "O", "O", "O", "O", "O", "O", "O", "O", "O", "O", "O", "Zr", "Zr", "Si", "Si", "O", "O", "O", "O", "Zr", "Zr", "Si", "Si", "O", "O", "O", "O", "O", "O", "O", "O", "O", "O", "O", "O", "Zr", "Zr", "Si", "Si", "O", "O", "O", "O", "Zr", "Zr", "Si", "Si", "O", "O", "O", "O", "O", "O", "O", "O", "Fe", "Fe", "Fe", "Fe", "Fe", "Fe", "Fe", "Fe", "Fe", "Fe", "Fe", "Fe", "Fe", "Fe", "Fe", "Fe", "Fe", "Fe", "Fe", "Fe", "Fe", "Fe", "Fe", "Fe", "Fe", "Fe", "Fe", "Fe", "Fe", "Fe", "Fe", "Fe", "Fe", "Fe", "Fe", "Fe", "Fe", "Fe", "Fe", "Fe", "Fe", "Fe", "Fe", "Fe", "Fe", "Fe", "Fe", "Fe", "Fe", "Fe", "Fe", "Fe", "Fe", "Fe", "Fe", "Fe"], "positions_angstrom": [[2.499, 1.65, 5.501], [2.499, 8.258, 5.501], [3.483, 4.954, 5.5], [3.483, 11.562, 5.5], [5.163, 4.954, 6.722], [5.163, 11.561, 6.722], [3.704, 1.65, 6.563], [3.704, 8.258, 6.563], [4.842, 2.841, 6.546], [4.842, 9.449, 6.546], [4.843, 0.46, 6.547], [4.843, 7.068, 6.547], [0.819, 1.65, 6.723], [0.819, 8.258, 6.723], [2.278, 4.953, 6.563], [2.278, 11.56, 6.563], [1.141, 6.144, 6.547], [1.141, 12.751, 6.547], [1.14, 3.763, 6.546], [1.14, 10.371, 6.546], [2.723, 1.651, 7.91], [2.723, 8.258, 7.91], [3.261, 4.954, 7.909], [3.261, 11.562, 7.909], [5.646, 4.955, 8.768], [5.646, 11.562, 8.768], [0.336, 1.653, 8.768], [0.336, 8.26, 8.768], [2.243, 1.652, 9.986], [2.243, 8.259, 9.986], [0.748, 4.956, 9.986], [0.748, 11.563, 9.986], [1.818, 6.174, 9.986], [1.818, 12.781, 9.986], [1.818, 3.737, 9.986], [1.818, 10.345, 9.986], [3.739, 4.956, 9.986], [3.739, 11.563, 9.986], [5.235, 1.652, 9.986], [5.235, 8.259, 9.986], [4.164, 2.87, 9.986], [4.164, 9.478, 9.986], [4.164, 0.434, 9.986], [4.164, 7.041, 9.986], [5.662, 4.976, 11.222], [5.694, 11.562, 11.242], [0.313, 1.64, 11.223], [0.308, 8.255, 11.231], [2.661, 1.596, 12.023], [2.654, 8.249, 12.107], [3.319, 4.98, 12.131], [3.319, 11.595, 12.15], [5.22, 4.945, 13.32], [5.283, 11.576, 13.328], [3.75, 1.644, 13.209], [3.738, 8.26, 13.305], [4.792, 2.876, 13.218], [4.81, 9.476, 13.263], [4.844, 0.453, 13.273], [4.795, 7.039, 13.361], [0.738, 1.676, 13.288], [0.74, 8.272, 13.299], [2.216, 4.937, 13.316], [2.31, 11.582, 13.416], [1.172, 6.179, 13.302], [1.189, 12.78, 13.516], [1.126, 3.743, 13.226], [1.24, 10.354, 13.387], [2.616, 1.7, 14.347], [2.644, 8.289, 14.535], [3.228, 4.833, 14.59], [3.464, 11.678, 14.592], [11.598, 8.805, 16.404], [9.218, 9.183, 16.2], [7.218, 10.676, 16.395], [10.883, 11.105, 16.096], [9.004, 12.53, 16.392], [6.606, 12.959, 16.072], [10.81, 14.523, 16.403], [8.36, 14.936, 16.163], [6.465, 16.385, 16.387], [10.193, 16.898, 16.078], [8.242, 18.276, 16.368], [5.905, 18.677, 16.177], [9.982, 20.088, 16.458], [7.533, 7.464, 16.116], [6.027, 7.053, 17.942], [10.051, 8.403, 18.11], [7.71, 8.929, 17.986], [11.724, 10.318, 18.082], [9.38, 10.78, 17.952], [7.464, 12.212, 18.072], [11.12, 12.692, 17.905], [9.188, 14.081, 18.078], [6.857, 14.582, 17.946], [10.913, 15.989, 18.074], [8.594, 16.463, 17.93], [6.676, 17.879, 18.103], [10.334, 18.352, 17.957], [8.346, 19.75, 18.082], [11.343, 8.579, 19.897], [9.206, 9.523, 19.897], [7.07, 10.467, 19.897], [10.915, 11.411, 19.897], [8.779, 12.355, 19.897], [6.642, 13.298, 19.897], [10.488, 14.242, 19.897], [8.351, 15.186, 19.897], [6.215, 16.13, 19.897], [10.061, 17.074, 19.897], [7.924, 18.018, 19.897], [5.788, 18.962, 19.897], [9.633, 19.906, 19.897], [7.497, 7.635, 19.897], [5.574, 7.163, 21.916], [9.42, 8.107, 21.916], [7.283, 9.051, 21.916], [11.129, 9.995, 21.916], [8.992, 10.939, 21.916], [6.856, 11.883, 21.916], [10.702, 12.826, 21.916], [8.565, 13.77, 21.916], [6.428, 14.714, 21.916], [10.274, 15.658, 21.916], [8.138, 16.602, 21.916], [6.001, 17.546, 21.916], [9.847, 18.49, 21.916], [7.71, 19.434, 21.916]]}, "structure_relaxed_by_DFT": {"cell_angstrom": [[5.982, 0.0, 0.0], [0.0, 13.215, 0.0], [0.0, 0.0, 27.416]], "elements": ["O", "O", "O", "O", "Zr", "Zr", "Si", "Si", "O", "O", "O", "O", "Zr", "Zr", "Si", "Si", "O", "O", "O", "O", "O", "O", "O", "O", "O", "O", "O", "O", "Zr", "Zr", "Si", "Si", "O", "O", "O", "O", "Zr", "Zr", "Si", "Si", "O", "O", "O", "O", "O", "O", "O", "O", "O", "O", "O", "O", "Zr", "Zr", "Si", "Si", "O", "O", "O", "O", "Zr", "Zr", "Si", "Si", "O", "O", "O", "O", "O", "O", "O", "O", "Fe", "Fe", "Fe", "Fe", "Fe", "Fe", "Fe", "Fe", "Fe", "Fe", "Fe", "Fe", "Fe", "Fe", "Fe", "Fe", "Fe", "Fe", "Fe", "Fe", "Fe", "Fe", "Fe", "Fe", "Fe", "Fe", "Fe", "Fe", "Fe", "Fe", "Fe", "Fe", "Fe", "Fe", "Fe", "Fe", "Fe", "Fe", "Fe", "Fe", "Fe", "Fe", "Fe", "Fe", "Fe", "Fe", "Fe", "Fe", "Fe", "Fe", "Fe", "Fe", "Fe", "Fe", "Fe", "Fe"], "positions_angstrom": [[2.499, 1.65, 5.501], [2.499, 8.258, 5.501], [3.483, 4.954, 5.5], [3.483, 11.562, 5.5], [5.163, 4.954, 6.722], [5.163, 11.561, 6.722], [3.704, 1.65, 6.563], [3.704, 8.258, 6.563], [4.842, 2.841, 6.546], [4.842, 9.449, 6.546], [4.843, 0.46, 6.547], [4.843, 7.068, 6.547], [0.819, 1.65, 6.723], [0.819, 8.258, 6.723], [2.278, 4.953, 6.563], [2.278, 11.56, 6.563], [1.141, 6.144, 6.547], [1.141, 12.751, 6.547], [1.14, 3.763, 6.546], [1.14, 10.371, 6.546], [2.723, 1.651, 7.91], [2.723, 8.258, 7.91], [3.261, 4.954, 7.909], [3.261, 11.562, 7.909], [5.646, 4.955, 8.768], [5.646, 11.562, 8.768], [0.336, 1.653, 8.768], [0.336, 8.26, 8.768], [2.243, 1.652, 9.986], [2.243, 8.259, 9.986], [0.748, 4.956, 9.986], [0.748, 11.563, 9.986], [1.818, 6.174, 9.986], [1.818, 12.781, 9.986], [1.818, 3.737, 9.986], [1.818, 10.345, 9.986], [3.739, 4.956, 9.986], [3.739, 11.563, 9.986], [5.235, 1.652, 9.986], [5.235, 8.259, 9.986], [4.164, 2.87, 9.986], [4.164, 9.478, 9.986], [4.164, 0.434, 9.986], [4.164, 7.041, 9.986], [5.658, 4.96, 11.206], [5.674, 11.565, 11.222], [0.326, 1.643, 11.205], [0.322, 8.254, 11.21], [2.675, 1.627, 12.023], [2.65, 8.261, 12.087], [3.328, 4.959, 12.091], [3.325, 11.569, 12.084], [5.235, 4.952, 13.299], [5.255, 11.562, 13.341], [3.76, 1.66, 13.222], [3.748, 8.252, 13.272], [4.823, 2.879, 13.208], [4.828, 9.46, 13.252], [4.823, 0.438, 13.267], [4.8, 7.024, 13.27], [0.766, 1.657, 13.275], [0.753, 8.257, 13.32], [2.242, 4.948, 13.292], [2.269, 11.556, 13.303], [1.177, 6.171, 13.275], [1.199, 12.784, 13.342], [1.164, 3.736, 13.241], [1.189, 10.344, 13.322], [2.649, 1.711, 14.391], [2.704, 8.263, 14.538], [3.294, 4.913, 14.549], [3.363, 11.503, 14.519], [11.498, 8.543, 16.383], [9.331, 9.478, 16.219], [7.107, 10.418, 16.316], [11.045, 11.385, 16.391], [8.915, 12.338, 16.307], [6.73, 13.191, 16.299], [10.684, 14.266, 16.383], [8.472, 15.109, 16.273], [6.36, 16.128, 16.355], [10.246, 17.077, 16.236], [8.059, 17.985, 16.365], [5.974, 18.948, 16.384], [9.809, 19.867, 16.223], [7.61, 7.594, 16.291], [5.718, 7.129, 18.357], [9.562, 8.068, 18.294], [7.428, 9.016, 18.328], [11.264, 9.962, 18.355], [9.125, 10.887, 18.308], [7.003, 11.844, 18.335], [10.84, 12.801, 18.35], [8.71, 13.733, 18.34], [6.581, 14.67, 18.334], [10.421, 15.644, 18.331], [8.285, 16.563, 18.331], [6.152, 17.507, 18.354], [9.997, 18.46, 18.312], [7.866, 19.408, 18.333], [11.501, 8.544, 20.361], [9.365, 9.487, 20.361], [7.228, 10.431, 20.361], [11.074, 11.375, 20.361], [8.937, 12.319, 20.361], [6.801, 13.263, 20.361], [10.647, 14.207, 20.361], [8.51, 15.151, 20.361], [6.373, 16.095, 20.361], [10.219, 17.039, 20.361], [8.083, 17.983, 20.361], [5.946, 18.926, 20.361], [9.792, 19.87, 20.361], [7.655, 7.6, 20.361], [5.732, 7.128, 22.379], [9.578, 8.072, 22.379], [7.442, 9.016, 22.379], [11.288, 9.959, 22.379], [9.151, 10.903, 22.379], [7.014, 11.847, 22.379], [10.86, 12.791, 22.379], [8.724, 13.735, 22.379], [6.587, 14.679, 22.379], [10.433, 15.623, 22.379], [8.296, 16.567, 22.379], [6.16, 17.511, 22.379], [10.006, 18.455, 22.379], [7.869, 19.398, 22.379]]}, "run_times": ["search of a film's placings with PET-MAD (128 atoms): 211 s on 16 vCPUs (AMD EPYC).", "r²SCAN+rVV10 relaxation of a slab (128 atoms): 1,063 s on 60 vCPUs (AMD EPYC).", "r²SCAN+rVV10 relaxation of a slab, 5 runs (56 to 72 atoms): 79 to 438 s each on 16 vCPUs (AMD EPYC, Intel Xeon).", "r²SCAN+rVV10 levels of a slab (128 atoms): 88 s on 60 vCPUs (AMD EPYC)."]}